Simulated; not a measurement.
{"formula": "KUH2Br8", "space_group": "P-1", "property": "magnetic ordering temperature, exchange couplings and magnons", "method": {"name": "r²SCAN+rVV10 fit to collinear orders' energies, with a classical Monte Carlo", "program": "The DFT code and UppASD 6.0.2", "known_error": "Our tests had too few crystals with such spins to give its error."}, "notes": ["The couplings are from the energies of collinear orders, with the relaxed crystal held. 14 runs were made, in cells of up to 24 atoms. The k-meshes have 12 to 18 points.", "The Curie–Weiss temperature is much rougher than an ordering temperature, and can have the wrong sign where couplings compete.", "With the same couplings, quantum spins S would have mean-field and Curie–Weiss temperatures (S + 1)/S times as large as these classical ones.", "The remaining notes are on the crystal's structure and ground state.", "A partly filled 5f shell has several states in r²SCAN, and a calculation can end in one that is up to 0.1 eV per atom above the lowest, with another gap and another ranking of the magnetic orders.", "The ground state's moments on uranium are the spins alone, without the orbital moments that spin–orbit coupling brings. The real moments on uranium, and their order, may be quite different, or they may vanish.", "r²SCAN puts the filled 5f levels of uranium too high and the empty ones too low, so the real gap may be much wider than r²SCAN's, as it was by 1.5 to 2 eV in our tests of three dioxides.", "With spin–orbit coupling a gap in r²SCAN+rVV10 is usually too narrow, so it needn't be nearer the real one than the gap without.", "r²SCAN+rVV10 can choose the wrong magnetic order, or give one to a crystal that really has none."], "caution": "Some of these results are doubtful; see the notes after them.", "structure": {"cell": {"a": 6.703, "b": 7.063, "c": 9.163, "alpha": 113.27, "beta": 93.62, "gamma": 103.69}, "sites": [["K", "1a", 0, 0, 0], ["U", "1b", 0, 0, 0.5], ["H", "2i", 0.4594, 0.5383, 0.8026], ["Br", "2i", 0.0617, 0.7192, 0.2176], ["Br", "2i", 0.1395, 0.7872, 0.6515], ["Br", "2i", 0.3891, 0.2538, 0.5491], ["Br", "2i", 0.5065, 0.7328, 0.951]], "relaxed_in": "r²SCAN+rVV10", "starting_structure": "a calculated one from the Alexandria database"}, "values": {"neel_temperature_K": null}, "ground_state": {"method": "r²SCAN+rVV10", "program": "dft", "energy_above_hull_meV_per_atom": 3, "magnetic_order": "antiferromagnetic"}, "notes_on_the_results": {"notes": ["Because of the f moments of U, none of the figures below is given as a value.", "They are fitted to E = −Σ J e·e over pairs of unit vectors, so a positive J favours parallel spins. There are 5 couplings, out to 9.2 Å, which take in those of longer bonds. Of the couplings, 1 is too small to tell from none, and taken as none. The fit misses the energies by 0.00 meV per spin, where those energies span 0.59 meV per spin. The spins are U 1.0 μB, by the orders' net moments. Spin–orbit coupling is left out, and the functional describes the f moments of U badly, so what follows may be far from the truth.", "The chief couplings in meV, each with the first atom's number of such neighbours and how their spins lie: U–U −0.04 (2 at 6.70 Å, opposed), +0.01 (2 at 7.06 Å, parallel), −0.05 (2 at 8.51 Å, opposed), −0.20 (2 at 9.10 Å, opposed).", "All of one atom's couplings add up to: U +0.60 meV. In such a sum each counts as positive where it favours this order. In the model, parallel spins lie 0.59 meV per spin above this order, with the structure held.", "In the model this order is stable against every small turn, so no spiral, canting or other order lies lower.", "In a classical Monte Carlo (UppASD) it orders at 1.5 K, against 2.3 K in mean field. The order's stiffness depends on distant couplings, which stand in for all longer ones, so the Monte Carlo's figure is rough. The Curie–Weiss temperature is −2.2 K for these classical spins.", "Magnons, by UppASD's linear spin-wave theory without anisotropy: their band is 1.2 meV wide, and long waves travel at 1.4 km/s in the fastest direction and 0.34 in the slowest. But the long waves depend too much on distant couplings for that to be given as a value."]}, "run_times": {"this_property": ["r²SCAN+rVV10 single point, 14 runs (24 atoms, spin-polarised): from 9 s to 20 s (both of those: 18 k-points) on 16 vCPUs, summing to 3.4 min.", "UppASD, classical Heisenberg Monte Carlo temperature scan with the model's ground state and spin waves (2 spins and 8 couplings per cell, supercells of some thousands of spins): 15 s on 16 vCPUs (Intel Xeon).", "Together these used 59 vCPU-minutes."]}}